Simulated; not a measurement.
{"formula": "LiAsO3", "space_group": "C2/c", "property": "band gap", "method": {"name": "HSE06, without phonons or spin–orbit coupling, but for the values that name the coupling", "program": "dft", "known_error": "In our tests on crystals other than halides to which it gave 4 to 6 eV, HSE06 missed 14 measured band gaps by 0.4 eV on average, nearly always too narrow, and 28 edges of absorption by as much, either way."}, "notes": ["HSE06's band edges were sought on its k-mesh, at points where the ground state's bands lie at or near their edges, and where its own levels pointed to a narrower gap. So a place that symmetry doesn't fix is usually taken from those bands, and is only rough.", "Coordinates of k are in the reciprocal axes of the conventional cell.", "The remaining notes are on the crystal's structure and ground state.", "A real form can lie above another if it is made at high pressure or temperature. DFT can also misrank two forms, as r²SCAN puts rutile above anatase, and hcp Co above bcc."], "caution": "The crystal's structure or ground state is in some doubt; see the notes after the results.", "values": {"band_gap_eV": 5.31, "gap_type": "indirect", "valence_top_at": "near k = (0.73, 0.02, −0.1)", "conduction_bottom_at": "Γ", "least_direct_gap_eV": 5.45, "least_direct_gap_at": "Γ", "band_gap_with_spin_orbit_eV": 5.31}, "structure": {"cell": {"a": 10.147, "b": 9.326, "c": 5.224, "beta": 110.26}, "sites": [["Li", "4e", 0, 0.105, 0.25], ["Li", "4e", 0, 0.7872, 0.25], ["As", "8f", 0.2081, 0.4043, 0.2366], ["O", "8f", 0.1282, 0.2519, 0.126], ["O", "8f", 0.1195, 0.084, 0.6412], ["O", "8f", 0.1385, 0.4653, 0.4814]], "relaxed_in": "r²SCAN", "starting_structure": "a measured one from the Crystallography Open Database"}, "ground_state": {"method": "r²SCAN", "program": "dft", "energy_above_hull_meV_per_atom": 27, "band_gap_eV": 4.07, "magnetic_order": "none"}, "notes_on_the_results": {"notes": ["Spin–orbit coupling doesn't change the gap in r²SCAN on this structure, and so is taken not to change HSE06's.", "The remaining notes are on the crystal's structure and ground state.", "The crystal lies 27 meV per atom above another structure of this formula, a measured one (COD 1529820) in space group R-3."]}, "run_times": {"this_property": ["HSE06 single point with band energies (20 atoms, 24 k-points, bands at 4 k-points): 14 s on 16 vCPUs (AMD EPYC).", "r²SCAN+SOC single point with band energies (20 atoms, 40 k-points, with a search for the band edges over many further k-points): 12 s on 16 vCPUs (AMD EPYC).", "Together these used 6.9 vCPU-minutes.", "Of these, the runs added for a study of the band edges with spin–orbit coupling (methods run: r²SCAN+SOC) used 3.2 vCPU-minutes.", "A calculation may also rest on runs that weren't added for it."]}}